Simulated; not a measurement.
{"material": "rutile TiO₂ with 1 La for Ti and 1 interstitial H in 8 formula units, in the lowest arrangement found, stress-free", "wanted": "its energy against competing phases", "series": ["rutile TiO₂ with 1 M for Ti and 1 interstitial H in 8 formula units, in the lowest arrangement found, stress-free: M changes", "rutile TiO₂ with n times 1 La for Ti and 1 interstitial H, in the lowest arrangement found, stress-free: the share changes", "rutile TiO₂ with 1 La for Ti in 8 formula units, made neutral, in the lowest arrangement found, stress-free: what makes it neutral changes"], "method": "Plane-wave PAW DFT in VASP 6.6.1 (a patched build, r10), at 0 K and without spin, in a neutral periodic cell, Ti₇LaHO₁₆. It has a cutoff of 600 eV, mostly the GW potentials, a correction for Pulay stress, and 16 k-points, moved a quarter of a step off Γ. The learned potential PET-MAD relaxed all 5 distinct arrangements of the added and missing atoms. It then searched for distortions from 184 shaken starts, and PBEsol relaxed its lowest 6 minima and went on from the lowest. The arrangements had two searches, of which the second and longer favoured symmetric ones, and replaced the first only if PBEsol put it 3 meV per formula unit lower. Each functional relaxed the atoms and the lattice itself, and went on downhill wherever a vibration at Γ was unstable, alone or with a strain, whose stiffness was taken from the learned potential. So only distortions with this cell's period were tried. Each other phase has its own search and relaxations, in a cell and on a k-mesh of its own. HSE06's energies are for the r²SCAN+rVV10 structures, as PBEsol's on a fine k-mesh plus the hybrid's change from it on a coarse one.", "definitions": "A formula unit is that of the undoped host, TiO₂, with its share of any added or missing atoms. Energies have no zero-point or thermal part, and no surfaces. A cell's framework is the bonds of the cations on Ti's sites, up to 1.3 times each one's mean length. The cell counts as its phase while it keeps most of the ideal framework's bonds, gains few others, and keeps roughly its shape, so it may be tilted, distorted, or rebuilt around a dopant. Coordinations are Hoppe's effective ones.", "known_errors": ["Against measurements, where the first method is judged by marks that were set beforehand.", "The enthalpy from undoped rutile to anatase, brookite and α-PbO₂-type TiO₂, in r²SCAN+rVV10, PBEsol, the LDA and HSE06: 3 changes are off by 169%, 287%, 240% and 305% of their mean size (mark 50%); the sign is right in 0, 0, 0 and 0 of 3 (mark 100%). That misses.", "Every method here puts undoped anatase, brookite and α-PbO₂-type TiO₂ below rutile, though all three are measured to lie above it.", "In four cases, finer k-meshes moved these energies by up to 1.5 meV per formula unit (6% of that difference), and HSE06's by up to 4 meV (1% of that one).", "A doped cell is one arrangement, and not an average over them. So the arrangement, and the cell's shape, can decide the sign of a change, and of a trend with the share.", "The learned potential slightly favours polar forms. Of the first 135 cells that were searched again from another seed, two ended lower, by 1 and 4 meV per formula unit. "], "doubts": ["Some of these results are doubtful; see the notes after them."], "the anatase phase's energy over the rutile one's, in meV per formula unit": {"r²SCAN+rVV10": -33.6, "PBEsol": -58.0, "LDA": -69.2, "HSE06": -57.1, "methods_agree_on_the_sign": "yes"}, "changes": {"from": "rutile TiO₂, stress-free", "the anatase phase's energy over the rutile one's, in meV per formula unit": {"r²SCAN+rVV10": -29.3, "PBEsol": 4.8, "LDA": -34.6, "HSE06": 34.2, "methods_agree_on_the_sign": "no"}}, "each_phase_in_r²SCAN+rVV10": {"rutile": {"space_group": "P1", "a_b_c_A": [4.983, 4.896, 2.987], "volume_per_formula_unit_A3": 36.0, "mean_bond_A_and_coordination": {"Ti": [1.922, 5.2], "La": [2.373, 5.9], "H": [0.968, 1.0]}, "framework's_bonds": {"ideal": 48, "lost": 3, "new": 1}, "largest_shift_from_an_ideal_site_A": 0.55, "HSE06_gap_eV": 4.22}, "anatase": {"space_group": "P1", "a_b_c_A": [3.75, 3.738, 10.473], "volume_per_formula_unit_A3": 36.68, "mean_bond_A_and_coordination": {"Ti": [1.94, 5.7], "La": [2.354, 5.7], "H": [0.977, 1.0]}, "framework's_bonds": {"ideal": 48, "lost": 1, "new": 0}, "largest_shift_from_an_ideal_site_A": 0.96, "HSE06_gap_eV": 4.03}}, "notes_on_the_results": {"doubts": ["The rutile cell is partly rebuilt, since its framework has 1 bond that the ideal phase lacks."]}, "run_times": ["a search with the learned potential PET-MAD, 2 runs (25 atoms): 132 to 155 s each on 16 vCPUs (AMD EPYC).", "a search with the learned potential PET-MAD, 2 runs (25 atoms): 258 to 325 s each on 32 vCPUs (AMD EPYC).", "PBEsol relaxation in VASP, 12 runs (25 atoms): 224 to 639 s each on 16 vCPUs (AMD EPYC, Intel Xeon).", "PBEsol forces on displaced atoms in VASP, 18 runs (25 atoms): 791 to 1,648 s each on 16 vCPUs (AMD EPYC, Intel Xeon).", "r²SCAN+rVV10 relaxation in VASP, 3 runs (25 atoms): 763 to 1,459 s each on 16 vCPUs (AMD EPYC, Intel Xeon).", "PBEsol permittivity and Born charges by perturbation theory in VASP, 3 runs (25 atoms): 743 to 1,550 s each on 16 vCPUs (AMD EPYC).", "r²SCAN+rVV10 forces on displaced atoms in VASP, 13 runs (25 atoms): 521 to 1,367 s each on 16 vCPUs (AMD EPYC, Intel Xeon).", "r²SCAN+rVV10 relaxation under constant forces in VASP, 2 runs (25 atoms): 1,831 to 1,902 s each on 16 vCPUs (AMD EPYC, Intel Xeon).", "r²SCAN+rVV10 levels on a fine mesh in VASP (25 atoms): 530 s on 16 vCPUs (Intel Xeon).", "PBEsol relaxation under constant forces in VASP, 2 runs (25 atoms): 302 to 456 s each on 16 vCPUs (Intel Xeon).", "PBEsol levels on a fine mesh in VASP, 3 runs (25 atoms): 220 to 461 s each on 16 vCPUs (AMD EPYC, Intel Xeon).", "LDA relaxation in VASP, 2 runs (25 atoms): 245 to 420 s each on 16 vCPUs (AMD EPYC).", "LDA forces on displaced atoms in VASP, 7 runs (25 atoms): 165 to 1,126 s each on 16 vCPUs (AMD EPYC, Intel Xeon).", "LDA permittivity and Born charges by perturbation theory in VASP (25 atoms): 1,629 s on 16 vCPUs (AMD EPYC).", "LDA relaxation under constant forces in VASP, 2 runs (25 atoms): 414 to 423 s each on 16 vCPUs (AMD EPYC).", "LDA levels on a fine mesh in VASP (25 atoms): 272 s on 16 vCPUs (AMD EPYC).", "HSE06 single point in VASP, 2 runs (25 atoms): 621 to 730 s each on 32 vCPUs (AMD EPYC).", "dielectric-dependent hybrid single point in VASP (25 atoms): 508 s on 32 vCPUs (Intel Xeon)."]}